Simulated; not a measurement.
{"formula": "Zr2Pd9Bi", "space_group": "P4/mmm", "property": "electric field gradients and quadrupole couplings", "method": {"name": "r²SCAN", "program": "our DFT code", "known_error": "In our tests on 74 crystals, 83 quadrupole couplings of various elements lay typically 10% from the measured ones, and within 25% four times in five, though small ones can be far off."}, "notes": ["The gradients are for atoms at rest. Vzz is the tensor's principal value of largest size. A coupling is the size of eQVzz/h, for the isotope's tabulated quadrupole moment Q (Stone, IAEA, INDC(NDS)-0833, 2021, and for Bi arXiv:2503.19488). A site's number counts its element's sites in the structure's order. The gradients are calculated with harder PAW data than usual, which can change the gradients at elements other than Bi by about a tenth.", "Spin–orbit coupling is left out, which can move the gradients at and beside Bi. In our tests it moved some heavy elements' by next to nothing, and Bi's in Bi₂Se₃ by over half."], "caution": "Some of these results are doubtful; see the notes after them.", "values": {"sites": {"Zr": {"Vzz_1e21_V_per_m2": -0.46, "asymmetry": 0.0, "isotope": "91Zr", "quadrupole_coupling_size_MHz": 1.94, "highest_NQR_line_MHz": 0.583}, "Pd1": {"Vzz_1e21_V_per_m2": -7.5, "asymmetry": 0.0, "isotope": "105Pd", "quadrupole_coupling_size_MHz": 120, "highest_NQR_line_MHz": 35.9}, "Pd2": {"Vzz_1e21_V_per_m2": -9.57, "asymmetry": 0.23, "isotope": "105Pd", "quadrupole_coupling_size_MHz": 153, "highest_NQR_line_MHz": 45.3}, "Pd3": {"Vzz_1e21_V_per_m2": -10.0, "asymmetry": 0.0, "isotope": "105Pd", "quadrupole_coupling_size_MHz": 160, "highest_NQR_line_MHz": 47.9}, "Pd4": {"Vzz_1e21_V_per_m2": -9.74, "asymmetry": 0.31, "isotope": "105Pd", "quadrupole_coupling_size_MHz": 156, "highest_NQR_line_MHz": 45.8}, "Bi": {"Vzz_1e21_V_per_m2": 11.5, "asymmetry": 0.0, "Vzz_axis": "along c", "isotope": "209Bi", "quadrupole_coupling_size_MHz": 117, "highest_NQR_line_MHz": 19.5}}}, "structure": {"cell": {"a": 4.023, "c": 12.175}, "sites": [["Zr", "2g", 0, 0, 0.3362], ["Pd", "1c", 0.5, 0.5, 0], ["Pd", "2e", 0, 0.5, 0.5], ["Pd", "2h", 0.5, 0.5, 0.3377], ["Pd", "4i", 0, 0.5, 0.1777], ["Bi", "1a", 0, 0, 0]], "relaxed_in": "r²SCAN", "starting_structure": "a calculated one from the Alexandria database"}, "ground_state": {"method": "r²SCAN", "program": "our DFT code", "energy_above_hull_meV_per_atom": 9, "magnetic_order": "none"}, "notes_on_the_results": {"notes": ["By Löwdin's projections, Bi's p orbital along the axis of Vzz holds 1.06 electrons, and the two across it 1.07 each on average. These counts move charge from anions to cations, so they compare only between sites with like neighbours, and to about 0.03 electron. In our tests an imbalance of under 0.2 electron followed the gradient poorly.", "The gradient at Pd1, Pd2, Pd3 and Pd4 is what is left of large parts that cancel. In our repeats of gradients over 0.3 × 10²¹ V/m² that passed our other checks, our DFT code's and VASP's sizes differed by over a quarter at 3 of 36 sites of Pd and 12 of 55 of Pt.", "At Zr, Pd1, Pd2, Pd3 and Pd4, a coarser mesh of k-points may change the gradient by up to a quarter, or by 0.04 × 10²¹ V/m² where it is small."]}, "run_times": {"this_property": ["Our DFT code, r²SCAN single point with electric field gradients (12 atoms, 968 k-points, 800 eV cutoff): 32 s on 16 vCPUs (AMD EPYC).", "Our DFT code, r²SCAN single point with electric field gradients (12 atoms, 432 k-points, 800 eV cutoff): 72 s on 4 vCPUs (AMD EPYC).", "Our DFT code, r²SCAN single point (12 atoms, 432 k-points): 35 s on 4 vCPUs (AMD EPYC).", "Together these used 16 vCPU-minutes."]}}